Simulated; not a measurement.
{"series": "On the (100) face of a rock-salt oxide, NbF₅ hands one F to a metal atom, while the rest of it bonds to an O atom", "what_changes": "the compound", "about": "These values are gathered from the members' own records, and the series may have further members that aren't given here. A pair of members is compared in the methods that have both. The methods disagree on it if two put it in opposite orders, each by more than any stated margin, and it's otherwise too close to tell if one is within that margin. Signs are counted likewise. A percentage is null where the mean size is within the margin. Agreement between methods doesn't show that they're right.", "quantities": [{"quantity": "the adsorption energy, in eV", "methods_and_checks": ["A model of a step in thermal atomic layer etching. Materials and reagents are varied systematically, so this pair needn't be a known or workable etch. A star marks what is bound to the surface. Each gas is the one written molecule, though some would condense or form dimers, as those of Al and Ga do strongly. Plane-wave PAW DFT on slabs in the DFT code, with no zero-point terms. A learned potential proposed the structures, r²SCAN+rVV10 converged them, and any other method is a single point on those. This sort of step hasn't been checked against measurements on surfaces. RPBE has no dispersion term, so can put a state that dispersion binds, as it does a large adsorbed molecule, far too high. The methods' agreement is therefore also counted without it. A search with twice the effort and another seed led DFT to a highest saddle or a product over 0.1 eV lower in 8 of 28 repeated cases (by up to 1.19 eV), and to another sort of outcome in 3. On bare oxides alone, it found a lower one in 4 of 7. Products in which the halogen has also taken the site of one of the surface's O weren't sought, so the series leave out the few that turned up. "], "members": [{"member": "MgO", "note": "O* + NbF₅ → O–NbF₄* + F*. The gas is bound as an adduct, by its Nb to the surface's O. Its own record lists a doubt.", "r²SCAN+rVV10": -3.21, "HSE06-D3(BJ)": -3.31, "rev-vdW-DF2": -2.68, "RPBE": -1.54, "ωB97M-V": -3.15}, {"member": "NiO", "note": "O* + NbF₅ → O–NbF₄* + F*. The gas is bound as an adduct, by its Nb to the surface's O. HSE06-D3(BJ) is less sure here. Its own record lists a doubt.", "r²SCAN+rVV10": -2.73, "HSE06-D3(BJ)": -2.59, "rev-vdW-DF2": -1.99, "RPBE": -0.65}], "agreement": {"margin": 0.03, "all methods but RPBE": {"on_each_member's_sign": {"agree": 2, "disagree": 0}, "on_each_pair's_order": {"agree": 1, "disagree": 0}}, "all methods": {"on_each_member's_sign": {"agree": 2, "disagree": 0}, "on_each_pair's_order": {"agree": 1, "disagree": 0}}, "HSE06-D3(BJ) against r²SCAN+rVV10": {"on_each_member's_sign": {"agree": 2, "disagree": 0}, "on_each_pair's_order": {"agree": 1, "disagree": 0}, "mean_difference": 0.02, "mean_absolute_difference_as_percent_of_the_mean_size": 4.0, "mean_absolute_difference_in_changes_between_members_as_percent_of_their_mean_size": 50.0}, "rev-vdW-DF2 against r²SCAN+rVV10": {"on_each_member's_sign": {"agree": 2, "disagree": 0}, "on_each_pair's_order": {"agree": 1, "disagree": 0}, "mean_difference": 0.635, "mean_absolute_difference_as_percent_of_the_mean_size": 21.4, "mean_absolute_difference_in_changes_between_members_as_percent_of_their_mean_size": 43.8}, "RPBE against r²SCAN+rVV10": {"on_each_member's_sign": {"agree": 2, "disagree": 0}, "on_each_pair's_order": {"agree": 1, "disagree": 0}, "mean_difference": 1.88, "mean_absolute_difference_as_percent_of_the_mean_size": 63.1, "mean_absolute_difference_in_changes_between_members_as_percent_of_their_mean_size": 85.4}}}]}